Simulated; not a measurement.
{"formula": "Cs2LiIrBr6", "space_group": "P-3m1", "property": "Mössbauer parameters", "of": {"nucleus": "193Ir"}, "method": {"name": "r²SCAN+rVV10", "program": "dft", "known_error": "These runs use's own PAW data, which differ from the ground state's."}, "notes": ["Spin–orbit coupling is left out, which can move the gradients at and beside Ir. In our tests it moved some heavy elements' by next to nothing, and Bi's in Bi₂Se₃ by over half.", "The remaining notes are on the crystal's structure and ground state.", "In our tests on compounds of Rh, Ir, Pd, Pt or Au with oxygen or a halogen, the gap in r²SCAN+rVV10 was typically 30 to 50% narrower than HSE06's, which may itself be too wide.", "With spin–orbit coupling a gap in r²SCAN+rVV10 is usually too narrow, so it needn't be nearer the real one than the gap without."], "structure": {"cell": {"a": 7.444, "c": 6.305}, "sites": [["Cs", "2d", "1/3", "2/3", 0.2507], ["Li", "1a", 0, 0, 0], ["Ir", "1b", 0, 0, 0.5], ["Br", "6i", 0.1594, 0.8406, 0.7286]], "relaxed_in": "r²SCAN+rVV10", "starting_structure": "a calculated one, made by putting other elements into a structure from the Materials Project or the Crystallography Open Database and relaxing it with the learned potential PET-OMat"}, "values": {"sites": {"Ir": {"isomer_shift_mm_per_s": -2.03, "quadrupole_splitting_mm_per_s": 0.05, "Vzz_1e21_V_per_m2": 0.34, "asymmetry": 0, "Vzz_axis": "along c"}}}, "ground_state": {"method": "r²SCAN+rVV10", "program": "dft", "energy_above_hull_meV_per_atom": 0, "magnetic_order": "none"}, "notes_on_the_results": {"notes": ["The parameters are for atoms at rest. Velocities are for the γ ray of 73 keV. The splitting has the sign of eQVzz, for the ground level's tabulated quadrupole moment Q of +751 mb (Stone, IAEA, INDC(NDS)-0833, 2021).", "By Löwdin's projections in the DFT code, Ir's d orbitals hold 7.80 electrons, and dxy + dx²−y² − (dxz + dyz)/2 − dz² is −0.01, with z along the axis of Vzz. These counts move charge from anions to cations, so they compare only between sites with like neighbours, and to about 0.03 electron. A positive imbalance makes Vzz more positive, but uneven p orbitals, which aren't counted, often outweigh it.", "The isomer shift is against Ir metal, from the density at the nucleus by a straight line that is fitted to the measured shifts of 7 sites. So few sites make the known error itself unsure, and five of them are complex ions, which we calculated in salts of our own choice."]}, "run_times": {"this_property": ["r²SCAN+rVV10 single point with electric field gradients (10 atoms, 150 k-points): 26 s on 4 vCPUs (Intel Xeon).", "r²SCAN+rVV10 single point (10 atoms, 150 k-points): 26 s on 4 vCPUs (Intel Xeon).", "Together these used 3.5 vCPU-minutes."]}}